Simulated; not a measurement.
{"formula": "ScTiAu4Ga2", "space_group": "P4/mmm", "property": "Bader charges", "method": {"name": "r²SCAN, with Bader's analysis of the density", "program": "our DFT code", "known_error": "In our tests on over 100 crystals, our DFT code's and VASP's mean charges of an element differed by 0.01 e in the median, and by about 0.3 e at most, in perchlorates, where our DFT code's match a calculation with all the electrons."}, "notes": ["Sites are numbered by element in the order of the structure's list, and are given only where an element's atoms differ by 0.05 e or more.", "A Bader charge is not an oxidation state: in a salt it's usually smaller, and in an alloy it also counts how the atoms share the space.", "Our own script averages the atoms' charges, and gives any maximum of the density on a bond between two like atoms of a non-metal or metalloid to those atoms.", "Electrons between the atoms, as in an electride, count as an atom's unless the density has a maximum there.", "The values leave out spin–orbit coupling."], "structure": {"cell": {"a": 4.579, "c": 6.527}, "sites": [["Sc", "1a", 0, 0, 0], ["Ti", "1d", 0.5, 0.5, 0.5], ["Au", "4i", 0, 0.5, 0.2592], ["Ga", "1b", 0, 0, 0.5], ["Ga", "1c", 0.5, 0.5, 0]], "relaxed_in": "r²SCAN", "starting_structure": "a calculated one from the Open Quantum Materials Database"}, "values": {"mean_charges_e": {"Sc": 1.65, "Ti": 1.55, "Au": -1.02, "Ga": 0.44}, "charges_of_unlike_sites_e": {"Ga1": 0.49, "Ga2": 0.38}, "mean_basin_volumes_Å3": {"Sc": 10.3, "Ti": 10.1, "Au": 22.1, "Ga": 14.1}}, "ground_state": {"method": "r²SCAN", "program": "our DFT code", "energy_above_hull_meV_per_atom": 82, "magnetic_order": "none"}, "run_times": {"this_property": ["Our DFT code, r²SCAN single point with Bader charges (8 atoms, 640 k-points): 27 s on 4 vCPUs (AMD EPYC)."]}}